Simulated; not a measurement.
{"formula": "Gd3InS6", "space_group": "Pnnm", "property": "refractive index and optical absorption", "method": {"name": "r²SCAN by independent particles, moved to HSE06's gap, without excitons, local fields, phonons or spin–orbit coupling", "program": "dft", "known_error": "We have no test on magnets, and in our tests on 54 other crystals with direct gaps over 1.2 eV, it missed the refractive index measured below the gap by 3% on average."}, "notes": ["In a magnet one shift for all transitions is crude, and those within an ion's own shell, which colour many such crystals, are missing. r²SCAN misplaces the f levels of Gd, so the transitions from or to them are unreliable.", "Spin–orbit coupling, which is left out, may change the gap and this spectrum.", "The onsets share the error of HSE06's gap. In our tests on 150 semiconductors to which it gave 1 to 4 eV, HSE06 missed the measured gap by 0.3 eV on average, and was up to about 1 eV too narrow in ionic ones.", "The remaining notes are on the crystal's structure and ground state.", "The gap in r²SCAN is typically 20 to 30% too narrow, by our tests.", "r²SCAN can choose the wrong magnetic order, or give one to a crystal that really has none."], "caution": "Some of these results are doubtful; see the notes after them.", "values": {"refractive_index_at_long_wavelengths": 2.7, "electronic_permittivity": 7.27, "refractive_index_at_589_nm": 2.96, "refractive_index_at_589_nm_by_polarisation": {"along a": 2.89, "along b": 3.05, "along c": 2.93}, "birefringence_at_long_wavelengths": 0.073, "birefringence_at_589_nm": 0.153, "abbe_number": null, "onset_of_direct_absorption_at_1_per_μm_eV": 2.38, "onset_above_band_gap_eV": 0.56, "onset_of_direct_absorption_at_10_per_μm_eV": 3.11, "direct_absorption_at_589_nm_per_μm": 0.74, "efficiency_of_an_ideal_solar_cell_0.5_μm_thick_by_direct_absorption_percent": 15.4}, "structure": {"cell": {"a": 13.612, "b": 16.549, "c": 3.884}, "sites": [["Gd", "4g", 0.2481, 0.1067, 0], ["Gd", "4g", 0.311, 0.8541, 0], ["Gd", "4g", 0.4602, 0.2763, 0], ["In", "2a", 0, 0, 0], ["In", "2c", 0, 0.5, 0], ["S", "4g", 0.1114, 0.2536, 0], ["S", "4g", 0.1122, 0.8837, 0], ["S", "4g", 0.1822, 0.7129, 0], ["S", "4g", 0.1909, 0.4797, 0], ["S", "4g", 0.4048, 0.585, 0], ["S", "4g", 0.4799, 0.1041, 0]], "relaxed_in": "r²SCAN", "starting_structure": "a calculated one from the Materials Project"}, "ground_state": {"method": "r²SCAN", "program": "dft", "energy_above_hull_meV_per_atom": 0, "magnetic_order": "antiferromagnetic"}, "notes_on_the_results": {"notes": ["Every transition is moved up by 0.45 eV, which makes the least direct gap 1.83 eV, as in HSE06. That is also its band gap.", "The transition across r²SCAN's least direct gap, at Γ, is forbidden or nearly so: its Kane energy 2|p|²/m is under 0.01 eV. The first transition at that point whose mean Kane energy is 1 eV or more lies 0.82 eV higher.", "Direct absorption that is under 1 per μm, but can still matter in a thick piece, begins at the least direct gap of 1.83 eV.", "Some polarisation reaches 1 per μm at 2.08 eV, and at 2.42 eV all of them do, a spread of 0.34 eV. By axis, it is first reached at 2.32 eV along a, 2.08 eV along b and 2.42 eV along c. In between, the strongest absorption falls back to 1.1 per μm, at 2.32 eV.", "Up to 9 eV, the mean ε₂, smoothed by 0.1 eV, has a peak of 11 at 5.7 eV.", "Light of 589 nm lies above the direct gap, so the index there is the real part of a complex one, which we haven't tested and which can change fast with the wavelength. The mean index rises by 0.2400 from 656 to 486 nm, for an Abbe number of 8.2, which doesn't count, since the crystal absorbs at or near those wavelengths.", "Sunlight (AM1.5G) offers 18.9 mA/cm² above the band gap of 1.83 eV, of which a film 500 nm thick on a mirror, with no reflection at its front, absorbs 11.1. With only the radiative loss of a perfect absorber with that gap, a film's efficiency would be 15.4%.", "The remaining notes are on the crystal's structure and ground state.", "The crystal's relaxation began in space group P2_12_12 with 40 atoms in the primitive cell, and ended within 0.03 Å of the higher symmetry of space group Pnnm."]}, "run_times": {"this_property": ["HSE06 single point with band energies (40 atoms, 10 k-points, bands at 7 k-points, spin-polarised): 4.4 min on 32 vCPUs (AMD EPYC).", "PBEsol+U single point (40 atoms, 4 k-points, spin-polarised): 22 s on 4 vCPUs (AMD EPYC).", "HSE06 single point (40 atoms, 10 k-points, spin-polarised): 8.3 min on 32 vCPUs (AMD EPYC).", "r²SCAN single point with independent-particle optics (40 atoms, 60 k-points, 30-point k-mesh for the optics, 514 bands, k·p interpolation between the k-points, spin-polarised): 6.2 min on 16 vCPUs (AMD EPYC).", "r²SCAN single point with independent-particle optics (40 atoms, 60 k-points, 1 k-point for the optics, 201 empty bands, spin-polarised): 6.9 min on 16 vCPUs (AMD EPYC).", "Together these used 10 vCPU-hours."]}}